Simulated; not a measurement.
{"formula": "K2GaB5O10·4H2O", "space_group": "C222_1", "property": "orbital make-up of the electronic states", "method": {"name": "r²SCAN, with Löwdin's projections of the states", "program": "our DFT code", "known_error": "In our tests on 61 crystals, our DFT code and VASP agreed within 0.05 eV on a centre and 1 point on a share nine times in ten, but another choice of orbitals often changes a share by 10 to 60% of itself, and typically moves a centre by 0.1 eV, or by 0.3 for an early metal's d and 0.7 for a metal's p."}, "notes": ["Our DFT code projects the states on free atoms' orbitals, made orthogonal by Löwdin's method, and our own script averages over energy, so counts and shares are approximate.", "A shell's centre is the mean energy of the middle 80% of its filled states, over all its element's atoms, and its marks are the means around their 10% and 90% points. Its count includes its share of the bonds, so a formally empty shell has one too.", "What a shell has below the lowest energy that is counted, as in the 2s bands of N, O and F, is left out, so its count can be short.", "Energies are from the valence-band top, and states are counted down to −12 eV, or −17 for K 3p and Ga 4s. A shell may have gaps between its marks, so its centre is a mean and needn't be a level. Weight in a distant band can pull a mark far out, and the centre too.", "The shares of the highest filled and the lowest empty state are means over any states that are degenerate with them. Those within 0.3 eV can differ, since a flatter band nearby can outweigh that state.", "The remaining notes are on the crystal's structure and ground state.", "The gap in r²SCAN is typically 20 to 30% too narrow, by our tests."], "caution": "Some of these results are doubtful; see the notes after them.", "values": {"filled_shells": {"K 3p": {"electrons_per_atom": 6.0, "centre_eV": -10.41, "lower_mark_eV": -10.5, "upper_mark_eV": -10.3}, "Ga 4s": {"electrons_per_atom": 0.5, "centre_eV": -5.96, "lower_mark_eV": -7.6, "upper_mark_eV": -3.0}, "Ga 4p": {"electrons_per_atom": 0.8, "centre_eV": -3.48, "lower_mark_eV": -5.8, "upper_mark_eV": -1.1}, "H 1s": {"electrons_per_atom": 0.4, "centre_eV": -6.21, "lower_mark_eV": -7.1, "upper_mark_eV": -3.0}, "B 2p": {"electrons_per_atom": 1.1, "centre_eV": -4.42, "lower_mark_eV": -6.9, "upper_mark_eV": -1.9}, "O 2p": {"electrons_per_atom": 5.0, "centre_eV": -2.63, "lower_mark_eV": -6.8, "upper_mark_eV": -0.5}}, "shares_within_0.3_eV_of_the_valence_band_top_percent": {"O 2p": 97, "B 2p": 1, "the rest": 2}, "shares_within_0.3_eV_of_the_conduction_band_bottom_percent": {"H 1s": 16, "O 2p": 4, "Ga 4s": 4, "B 2p": 1, "the rest": 75}, "shares_of_the_highest_filled_state_percent": {"O 2p": 99, "the rest": 1}, "shares_of_the_lowest_empty_state_percent": {"H 1s": 15, "Ga 4s": 3, "O 2p": 3, "B 2p": 1, "the rest": 78}}, "structure": {"cell": {"a": 10.055, "b": 9.466, "c": 13.74}, "sites": [["K", "8c", 0.2284, 0.1633, 0.3908], ["Ga", "4b", 0, 0.8777, 0.25], ["H", "8c", -0.012, 0.0621, 0.5363], ["H", "8c", 0.0434, 0.4049, 0.2031], ["H", "8c", 0.055, 0.3721, 0.0417], ["H", "8c", 0.159, 0.2992, 0.1097], ["B", "4a", 0.314, 0, 0], ["B", "8c", 0.0949, 0.3199, 0.6155], ["B", "8c", 0.2261, 0.0265, 0.1696], ["O", "4a", 0.9534, 0, 0], ["O", "4b", 0, 0.3442, 0.25], ["O", "8c", -0.0008, 0.2257, 0.6372], ["O", "8c", 0.0988, 0.3795, 0.5249], ["O", "8c", 0.14, 0.386, 0.0756], ["O", "8c", 0.147, 0.0096, 0.7556], ["O", "8c", 0.1901, 0.3566, 0.6848], ["O", "8c", 0.2307, 0.0414, 0.9177]], "relaxed_in": "r²SCAN", "starting_structure": "a measured one from the Crystallography Open Database"}, "ground_state": {"method": "r²SCAN", "program": "our DFT code", "energy_above_hull_meV_per_atom": 20, "magnetic_order": "none"}, "notes_on_the_results": {"notes": ["The highest energy at which K 3p holds most of the states is −10.31 eV, and the next band begins 2.10 eV above that.", "The rest of the states lies in shells that aren't named, such as most elements' outer s, or in no orbital, as between the atoms. At the conduction-band bottom it is so large that the named shells are a poor description. Most metals' empty p shells aren't projected on, so their neighbours' counts and shares take in part of that weight.", "The remaining notes are on the crystal's structure and ground state.", "The crystal's relaxation moved far from the starting structure.", "Its cell's b ends 9% shorter than in the measured structure from which it began, which is beyond the usual error."]}, "run_times": {"this_property": ["Our DFT code, r²SCAN single point with density of states (60 atoms, 48 k-points, 256-point k-mesh for the density of states): 2.9 min on 16 vCPUs (AMD EPYC)."]}}